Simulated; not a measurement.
{"formula": "TlBa2YS5", "space_group": "Cmc2_1", "property": "Bader charges", "method": {"name": "r²SCAN+rVV10, with Bader's analysis of the density", "program": "our DFT code", "known_error": "In our tests on over 100 crystals, our DFT code's and VASP's mean charges of an element differed by 0.01 e in the median, and by about 0.3 e at most, in perchlorates, where our DFT code's match a calculation with all the electrons."}, "notes": ["Sites are numbered by element in the order of the structure's list, and are given only where an element's atoms differ by 0.05 e or more.", "A Bader charge is not an oxidation state: in a salt it's usually smaller, and in an alloy it also counts how the atoms share the space.", "Our own script averages the atoms' charges, and gives any maximum of the density on a bond between two like atoms of a non-metal or metalloid to those atoms.", "The values leave out spin–orbit coupling.", "The remaining notes are on the crystal's structure and ground state.", "Without spin–orbit coupling, a narrow gap in r²SCAN+rVV10 of a compound of Sb, Te, Hg or Tl can be too wide as well as too narrow."], "values": {"mean_charges_e": {"Tl": 0.9, "Ba": 1.49, "Y": 2.02, "S": -1.18}, "charges_of_unlike_sites_e": {"S1": -0.99, "S2": -1.38, "S3": -1.32, "S4": -1.37, "S5": -0.83}, "mean_basin_volumes_Å3": {"Tl": 22.4, "Ba": 25.9, "Y": 14.8, "S": 30.1}}, "structure": {"cell": {"a": 4.129, "b": 17.975, "c": 12.907}, "sites": [["Tl", "4a", 0, 0.038, 0], ["Ba", "4a", 0, 0.3625, 0.1357], ["Ba", "4a", 0, 0.3829, 0.7605], ["Y", "4a", 0, 0.2884, 0.4319], ["S", "4a", 0, 0.0074, 0.6787], ["S", "4a", 0, 0.1413, 0.4454], ["S", "4a", 0, 0.1853, 0.0742], ["S", "4a", 0, 0.2102, 0.7935], ["S", "4a", 0, 0.4476, 0.3867]], "relaxed_in": "r²SCAN+rVV10", "starting_structure": "a calculated one from the Alexandria database"}, "ground_state": {"method": "r²SCAN+rVV10", "program": "our DFT code", "energy_above_hull_meV_per_atom": 0, "magnetic_order": "none"}, "run_times": {"this_property": ["Our DFT code, r²SCAN+rVV10 single point with Bader charges (18 atoms, 120 k-points): 27 s on 16 vCPUs (Intel Xeon)."]}}